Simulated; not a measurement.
{"formula": "Ir4CuAl5", "space_group": "P4/mmm", "property": "optical response and colour of a metal", "method": {"name": "r²SCAN", "program": "dft", "known_error": "In our tests on 21 metals, its reflectance near 633 nm missed the measured one by 4 percentage points in the median, but by 19 to 28 in copper, TiN and AuAl₂, and in an earlier test by 38 in VN."}, "notes": ["The spectrum is that of independent particles, without local fields or spin–orbit coupling. The free electrons' damping isn't calculated, but taken as 0.1 eV. The transitions between bands are smeared by 0.1 eV, and their lifetimes, which would smooth peaks and dips, are left out.", "A reflectance is a flat surface's at normal incidence, and the colour is that of its mirror reflection in daylight. They and ε are means over polarisations. The film is free-standing and has that mean ε, and the sunlight is AM1.5G. The sphere is far smaller than the wavelength, and a value for a range is a mean over photon energy.", "The lowest plasmon is taken as the first energy at which ε₁ rises through zero with an ε₂ under 2, or under 5 if that zero is sharp. The strongest peak of energy loss can lie far higher. Over 8 eV ε₁ often grazes zero, so the plasmon can be many eV wide, and another zero could have counted. Its energy hasn't been tested against measurement."], "structure": {"cell": {"a": 2.975, "c": 15.039}, "sites": [["Ir", "2g", 0, 0, 0.1974], ["Ir", "2g", 0, 0, 0.3997], ["Cu", "1a", 0, 0, 0], ["Al", "1d", 0.5, 0.5, 0.5], ["Al", "2h", 0.5, 0.5, 0.097], ["Al", "2h", 0.5, 0.5, 0.2983]], "relaxed_in": "r²SCAN", "starting_structure": "a calculated one from the Alexandria database"}, "values": {"unscreened_plasma_energy_of_free_electrons_eV": 4.0, "least_unscreened_plasma_energy_over_polarisations_eV": 3.95, "polarisation_of_plasmon_and_onset": "none, as they are those of the mean ε", "lowest_plasmon_eV": 22.94, "interband_onset_eV": null, "reflectance_percent": {"450 nm": 45, "550 nm": 51, "633 nm": 55, "650 nm": 57}, "permittivity_at_633_nm": {"ε1": -2.7, "ε2": 18}, "interband_ε2": {"0.5 eV": 34, "0.75 eV": 34, "1 eV": 31, "1.25 eV": 32, "1.5 eV": 30, "2 eV": 17, "3 eV": 11, "5 eV": 8.0}, "plasmonic_quality_−ε1/ε2_at_633_nm": 0.15, "colour_CIELAB": {"L*": 77, "a*": 1, "b*": 6, "C*": 6}, "sunlight_absorbed_by_an_opaque_piece_percent": 45, "daylight_through_a_10_nm_film_percent": 28, "width_of_hyperbolic_range_eV": 0.0, "absorption_of_a_small_sphere_in_water_um2_per_um3": {"400 to 700 nm": 18, "700 to 1350 nm": 4.6}, "mean_interband_ε2_from_800_to_2500_nm": 32}, "ground_state": {"method": "r²SCAN", "program": "dft", "energy_above_hull_meV_per_atom": 29, "magnetic_order": "none"}, "notes_on_the_results": {"notes": ["The free electrons' plasma energy is 4.00 eV (3.9 across c and 4.1 along c). The mean ε₁ first rises through zero at 0.78 eV, but with an ε₂ of 36 that is too damped to count as a plasmon. The lowest zero that is sharp, or has little loss, is the plasmon at 22.94 eV.", "Up to 8 eV, the mean ε₂ of the transitions between bands has a local peak of 9.7 at 7.4 eV. It is already over 1 at 0.3 eV, the lowest energy that is looked at, so no onset is given. A clear window, in which it stays under 1 just above the plasmon, is looked for only where the plasmon lies under 5 eV.", "At 633 nm, depending on the polarisation, it reflects 53% across c and 60% along c, a contrast of 7 points.", "The absorption of a small sphere of it in water has no strong, clear peak between 0.5 and 5 eV, but rises to 59 μm² per μm³ by 5 eV. The sphere's plasmon needs ε₁ near −3.5 and a small ε₂.", "From 2.10 eV to 3.21 eV, ε₁ is negative for one polarisation and positive for another, and that is the widest of several such stretches. But to count as hyperbolic it has to be larger in size than ε₂ in both, and no such range is 0.05 eV wide. Within that stretch it comes nearest at 2.93 eV, where ε is 2.7 + 11i across c and −2.3 + 10i along c."]}, "run_times": {"this_property": ["r²SCAN single point with independent-particle optics (10 atoms, 400 k-points, 115 bands, k·p interpolation between the k-points): 3.1 min on 4 vCPUs (AMD EPYC)."]}}